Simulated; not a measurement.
{"formula": "Cs2RbCdF6", "space_group": "Fm-3m", "property": "optical response and colour of a metal", "method": {"name": "r²SCAN", "program": "dft", "known_error": "In our tests on 21 metals, its reflectance near 633 nm missed the measured one by 4 percentage points in the median, but by 19 to 28 in copper, TiN and AuAl₂, and in an earlier test by 38 in VN."}, "notes": ["The spectrum is that of independent particles, without local fields or spin–orbit coupling. The free electrons' damping isn't calculated, but taken as 0.1 eV. The transitions between bands are smeared by 0.1 eV, and their lifetimes, which would smooth peaks and dips, are left out.", "A reflectance is a flat surface's at normal incidence, and the colour is that of its mirror reflection in daylight. They and ε are means over polarisations. The film is free-standing and has that mean ε, and the sunlight is AM1.5G. The sphere is far smaller than the wavelength, and a value for a range is a mean over photon energy. The dip is the lowest clear local minimum from 390 to 750 nm, and its place is only rough.", "These are the figures of the magnetic order that is given, and can change much with that order. The plasma energy and colour can be far off if the moments are false.", "The lowest plasmon is taken as the first energy at which ε₁ rises through zero with an ε₂ under 2, or under 5 if that zero is sharp. The strongest peak of energy loss can lie far higher.", "The remaining notes are on the crystal's structure and ground state.", "Without a U, r²SCAN can turn an insulating oxide or halide with moments into a metal.", "r²SCAN can give a metal moments that are too large, or that the real one lacks, and can choose the wrong order."], "caution": "The crystal's structure or ground state is in some doubt; see the notes after the results.", "values": {"unscreened_plasma_energy_of_free_electrons_eV": 1.23, "lowest_plasmon_eV": 0.84, "interband_onset_eV": null, "width_of_clear_window_above_plasmon_eV": 0.38, "reflectance_percent": {"450 nm": 0, "550 nm": 16, "633 nm": 8, "650 nm": 6}, "permittivity_at_633_nm": {"ε1": 3.1, "ε2": 0.28}, "dip_in_reflectance": {"wavelength_nm": 740, "reflectance_percent": 2}, "interband_ε2": {"0.5 eV": 0.0, "0.75 eV": 0.0, "1 eV": 0.02, "1.25 eV": 1.3, "1.5 eV": 1.0, "2 eV": 0.51, "3 eV": 0.0, "5 eV": 0.0}, "colour_CIELAB": {"L*": 46, "a*": -34, "b*": 25, "C*": 42}, "sunlight_absorbed_by_an_opaque_piece_percent": 86, "daylight_through_a_10_nm_film_percent": 78, "absorption_of_a_small_sphere_in_water_um2_per_um3": {"400 to 700 nm": 9.2, "700 to 1350 nm": 4.2}, "mean_interband_ε2_from_800_to_2500_nm": 0.51}, "structure": {"cell": {"a": 9.477}, "sites": [["Cs", "8c", 0.25, 0.25, 0.25], ["Rb", "4a", 0, 0, 0], ["Cd", "4b", 0.5, 0.5, 0.5], ["F", "24e", 0.2754, 0, 0]], "relaxed_in": "r²SCAN", "starting_structure": "a calculated one from the Alexandria database"}, "ground_state": {"method": "r²SCAN", "program": "dft", "energy_above_hull_meV_per_atom": 20, "magnetic_order": "ferromagnetic", "kind_of_order_is_decided_in_this_method": false}, "notes_on_the_results": {"notes": ["With the transitions between bands, the lowest plasmon lies at 0.84 eV, where the mean ε₁ rises through zero and ε₂, with the free electrons' part, is 0.25.", "Up to 8 eV, the mean ε₂ of the transitions between bands has local peaks of 1.7 at 1.4 eV and 3.3 at 2.3 eV. It is already over 1 at 0.3 eV, the lowest energy that is looked at, so no onset is given. But it falls under 1 higher up. Counting only energies below 5 eV, it stays there longest from 2.56 eV, and that stretch ends at 8.55 eV. It stays under 1 from the plasmon up to 1.21 eV, which is a clear window of 0.38 eV.", "Between 0.5 and 5 eV, a small sphere of it in water absorbs with its most prominent peak at 0.59 eV, where its cross-section for each volume is 86 μm² per μm³ and ε is −3.4 + 0.71i. The sphere's plasmon needs ε₁ near −3.5 and a small ε₂.", "The remaining notes are on the crystal's structure and ground state.", "The magnetic order is undecided, since the lowest states are too close to rank with confidence.", "The Cd ions lie on a symmetry axis and, by a rough count from the net moment, may have their d level partly filled. Uniform strains that split it led to no clearly lower state, but no run started from a Jahn–Teller distortion that alternates from ion to ion. So r²SCAN could have missed a gap that needs such a distortion, or an order of the orbitals or charges."]}, "run_times": {"this_property": ["r²SCAN single point with independent-particle optics (10 atoms, 432 k-points, 106 bands, k·p interpolation between the k-points, spin-polarised): 1.9 min on 4 vCPUs (Intel Xeon)."]}}